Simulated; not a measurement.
{"formula": "CaV3Sb4", "space_group": "Fmmm", "property": "magnetic moments under pressure", "method": {"name": "r²SCAN, from cells of slightly less and more volume with the shape and atoms relaxed, at 0 K", "program": "dft", "known_error": "In our tests of r²SCAN on three strongly magnetic metals, the net moment's fall with pressure was within 12% of the measured one in two of them, but three times too small in YFe₂, and in 29 crystals whose d ln m/d ln V was 1 or more, another meta-GGA found no magnetic order in half, and typically differed by a factor of two in the rest."}, "notes": ["r²SCAN can give V, Cr or Mn moments that are too large, or that the real metal lacks, and may then make it far too soft. In one test, on ten metals in which a third or more of the atoms were of those elements and had at least 1 μB, three bulk moduli were 24 to 43% below the measured ones, and the rest within 18%.", "The values leave out spin–orbit coupling.", "The remaining notes are on the crystal's structure and ground state.", "r²SCAN can give a metal moments that are too large, or that the real one lacks, and can choose the wrong order.", "r²SCAN's large moments on V made several metals' volumes over 5% too large in our tests."], "caution": "The crystal's structure or ground state is in some doubt; see the notes after the results.", "structure": {"cell": {"a": 5.673, "b": 10.084, "c": 24.122}, "sites": [["Ca", "8i", 0, 0, 0.1954], ["V", "8i", 0, 0, 0.4127], ["V", "16j", 0.25, 0.25, 0.0928], ["Sb", "8h", 0, 0.328, 0], ["Sb", "8i", 0, 0, 0.0645], ["Sb", "16m", 0, 0.156, 0.3179]], "relaxed_in": "r²SCAN", "starting_structure": "a calculated one from the Open Quantum Materials Database"}, "values": {"log_moment_slope_with_log_volume": 2.15, "hydrostatic_bulk_modulus_GPa": 55.2}, "ground_state": {"method": "r²SCAN", "program": "dft", "energy_above_hull_meV_per_atom": 56, "magnetic_order": "antiferromagnetic"}, "notes_on_the_results": {"notes": ["With 2% less and more volume (steps of 0.02 in ln V), and the shape and atoms relaxed, in the same magnetic order, the pressure changes by +1.16 and −1.05 GPa, which is a bulk modulus of 55.2 GPa. Each 1% of volume changes a by 0.31%, b by 0.36% and c by 0.33%.", "The integral of the spin density's size, which is 0.80 μB per atom, changes by −4.45% when squeezed and by +4.14% when stretched, so d ln m/d ln V is 2.15.", "The remaining notes are on the crystal's structure and ground state.", "In its magnetic order, a distortion shifts atoms by up to 0.09 Å, which is averaged out in the structure that is given."]}, "run_times": {"this_property": ["r²SCAN relaxation in a fixed cell, 6 runs (32 atoms, 160 k-points, spin-polarised): from 3.3 min (3 steps) to 4.3 min (4 steps) on 16 vCPUs (AMD EPYC), summing to 23 min."]}}